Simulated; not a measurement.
{"series": "Planar faults in wurtzite AlN", "what_changes": "the fault or slip", "about": "These values are gathered from the members' own records, and the series may have further members that aren't given here. A pair of members is compared in the methods that have both. The methods disagree on it if two put it in opposite orders, each by more than any stated margin, and it's otherwise too close to tell if one is within that margin. Signs are counted likewise. A percentage is null where the mean size is within the margin. Agreement between methods doesn't show that they're right.", "quantities": [{"quantity": "the fault's energy, in mJ/m²", "methods_and_checks": [{"for": ["I1 stacking fault on (0 0 0 1)", "I2 stacking fault on (0 0 0 1)", "I3 (T2) stacking fault on (0 0 0 1)", "extrinsic stacking fault on (0 0 0 1)", "inclusion of four cubically stacked layers on (0 0 0 1)"], "about": "r²SCAN relaxed a member in the DFT code, with plane waves and PAW, and any other functional is a single point on that structure, scaled to its own volume but for HSE06 and TASK. Against measured intrinsic, I2 and single Shockley faults in 20 semiconductors, the median error was 10% (6 mJ/m²) in r²SCAN, 11% in HSE06, 18% in PBEsol and 29% in LDA. r²SCAN missed by a factor of 1.7 to 4.6 in ZnO, where it was low, and in GaN, InN, BeO, ZnS and ZnSe, where it was high. Other stackings' energies weren't checked."}, {"for": ["inversion domain boundary of Holt's type on (1 0 -1 0)", "inversion domain boundary of the type IDB* on (1 0 -1 0)", "inversion domain boundary of the type IDB* on (1 1 -2 0)", "prismatic stacking fault on (1 1 -2 0), with a shift of 1/2[1 -1 0 1]"], "about": "r²SCAN relaxed a member in the DFT code, with plane waves and PAW, and any other functional is a single point on that structure, scaled to its own volume but for HSE06 and TASK. Boundaries of this sort haven't been checked against measurements."}], "members": [{"member": "I1 stacking fault on (0 0 0 1)", "r2SCAN": 106.0, "HSE06": 116.0, "PBEsol": 97.0, "LDA": 99.9}, {"member": "I2 stacking fault on (0 0 0 1)", "r2SCAN": 213.0, "HSE06": 233.0, "PBEsol": 196.0, "LDA": 202.0}, {"member": "I3 (T2) stacking fault on (0 0 0 1)", "r2SCAN": 210.0, "HSE06": 231.0, "PBEsol": 193.0, "LDA": 199.0}, {"member": "extrinsic stacking fault on (0 0 0 1)", "r2SCAN": 318.0, "HSE06": 349.0, "PBEsol": 294.0, "LDA": 303.0}, {"member": "inclusion of four cubically stacked layers on (0 0 0 1)", "r2SCAN": 423.0, "HSE06": 464.0, "PBEsol": 392.0, "LDA": 403.0}, {"member": "inversion domain boundary of Holt's type on (1 0 -1 0)", "r2SCAN": 6378.0, "HSE06": 6154.0, "PBEsol": 5707.0, "LDA": 5927.0}, {"member": "inversion domain boundary of the type IDB* on (1 0 -1 0)", "r2SCAN": 245.0, "HSE06": 242.0, "PBEsol": 252.0, "LDA": 265.0}, {"member": "inversion domain boundary of the type IDB* on (1 1 -2 0)", "r2SCAN": 285.0, "HSE06": 282.0, "PBEsol": 293.0, "LDA": 308.0}, {"member": "prismatic stacking fault on (1 1 -2 0), with a shift of 1/2[1 -1 0 1]", "r2SCAN": 1136.0, "HSE06": 1100.0, "PBEsol": 1066.0, "LDA": 1121.0}], "agreement": {"margin": 2.0, "all methods": {"on_each_member's_sign": {"agree": 9, "disagree": 0}, "on_each_pair's_order": {"agree": 34, "disagree": 1, "too_close_to_tell": 1}}, "HSE06 against r2SCAN": {"on_each_member's_sign": {"agree": 9, "disagree": 0}, "on_each_pair's_order": {"agree": 35, "disagree": 0, "too_close_to_tell": 1}, "mean_difference": -15.9, "mean_absolute_difference_as_percent_of_the_mean_size": 4.2, "mean_absolute_difference_in_changes_between_members_as_percent_of_their_mean_size": 4.7}, "PBEsol against r2SCAN": {"on_each_member's_sign": {"agree": 9, "disagree": 0}, "on_each_pair's_order": {"agree": 35, "disagree": 0, "too_close_to_tell": 1}, "mean_difference": -91.6, "mean_absolute_difference_as_percent_of_the_mean_size": 9.2, "mean_absolute_difference_in_changes_between_members_as_percent_of_their_mean_size": 10.6}, "LDA against r2SCAN": {"on_each_member's_sign": {"agree": 9, "disagree": 0}, "on_each_pair's_order": {"agree": 35, "disagree": 1}, "mean_difference": -54.0, "mean_absolute_difference_as_percent_of_the_mean_size": 6.1, "mean_absolute_difference_in_changes_between_members_as_percent_of_their_mean_size": 7.2}}}, {"quantity": "the narrowing of the gap in the repeated cell, in eV", "methods_and_checks": ["Repeating the fault confines an edge that it doesn't bind, which lessens a narrowing or makes it negative. A lone fault has no such part. r²SCAN relaxed a member in the DFT code, with plane waves and PAW, and any other functional is a single point on that structure, scaled to its own volume but for HSE06 and TASK. Against 12 measured falls of an exciton's energy at stacking faults, HSE06's narrowing had a median error of 23% (0.03 eV). It was within 15% for six of seven faults in 4H-SiC and 78% too large for the (4,1) fault, and 31 to 52% too small in GaN, ZnO and GaAs. Other boundaries' levels weren't checked. Cells half as long again moved five narrowings by 0.02 eV (14%) on average, and more than doubled 3C-SiC's, which is polar."], "members": [{"member": "I1 stacking fault on (0 0 0 1)", "HSE06": 0.051, "r2SCAN": 0.051, "TASK": 0.066}, {"member": "I2 stacking fault on (0 0 0 1)", "HSE06": 0.538, "r2SCAN": 0.471, "TASK": 0.71}, {"member": "I3 (T2) stacking fault on (0 0 0 1)", "HSE06": 0.239, "r2SCAN": 0.182, "TASK": 0.387}, {"member": "extrinsic stacking fault on (0 0 0 1)", "HSE06": 0.867, "r2SCAN": 0.795, "TASK": 1.076}, {"member": "inclusion of four cubically stacked layers on (0 0 0 1)", "HSE06": 1.106, "r2SCAN": 1.033, "TASK": 1.342}, {"member": "inversion domain boundary of Holt's type on (1 0 -1 0)", "HSE06": 3.533, "r2SCAN": 3.484, "TASK": 4.07}, {"member": "inversion domain boundary of the type IDB* on (1 0 -1 0)", "HSE06": 0.085, "r2SCAN": 0.088, "TASK": 0.085}, {"member": "inversion domain boundary of the type IDB* on (1 1 -2 0)", "HSE06": 0.099, "r2SCAN": 0.103, "TASK": 0.099}, {"member": "prismatic stacking fault on (1 1 -2 0), with a shift of 1/2[1 -1 0 1]", "HSE06": 0.207, "r2SCAN": 0.22, "TASK": 0.193}], "agreement": {"margin": 0.01, "all methods": {"on_each_member's_sign": {"agree": 9, "disagree": 0}, "on_each_pair's_order": {"agree": 35, "disagree": 1}}, "r2SCAN against HSE06": {"on_each_member's_sign": {"agree": 9, "disagree": 0}, "on_each_pair's_order": {"agree": 35, "disagree": 1}, "mean_difference": -0.0331, "mean_absolute_difference_as_percent_of_the_mean_size": 5.0, "mean_absolute_difference_in_changes_between_members_as_percent_of_their_mean_size": 4.1}, "TASK against HSE06": {"on_each_member's_sign": {"agree": 9, "disagree": 0}, "on_each_pair's_order": {"agree": 36, "disagree": 0}, "mean_difference": 0.145, "mean_absolute_difference_as_percent_of_the_mean_size": 19.8, "mean_absolute_difference_in_changes_between_members_as_percent_of_their_mean_size": 18.5}}}]}